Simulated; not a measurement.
{"formula": "K3Ca2HfO6", "space_group": "C2/m", "property": "band gap", "method": {"name": "HSE06, without phonons or spin–orbit coupling", "program": "The DFT code, with its own PAW data", "known_error": "We have no test on such magnets, and in our tests on 44 magnetic insulators of 3d metals HSE06 missed the measured gap by 0.7 eV on average."}, "notes": ["The remaining notes are on the crystal's structure and ground state.", "r²SCAN can give a metal moments that are too large, or that the real one lacks, and can choose the wrong order."], "caution": "The crystal's structure or ground state is in some doubt; see the notes after the results.", "structure": {"cell": {"a": 5.916, "b": 10.241, "c": 6.426, "beta": 107.88}, "sites": [["K", "2a", 0, 0, 0], ["K", "4g", 0, 0.3298, 0], ["Ca", "4h", 0, 0.1666, 0.5], ["Hf", "2d", 0, 0.5, 0.5], ["O", "4i", 0.2623, 0, 0.688], ["O", "8j", 0.213, 0.3496, 0.6875]], "relaxed_in": "r²SCAN", "starting_structure": "a calculated one from the Alexandria database"}, "values": {"band_gap_eV": 0.19, "gap_type": null, "least_direct_gap_eV": null, "sizes_of_the_largest_moments_within_atomic_spheres_μB": {"O": 0.38}}, "ground_state": {"method": "r²SCAN", "program": "dft", "energy_above_hull_meV_per_atom": 46, "band_gap_eV": 0.0, "band_gap_with_spin_orbit_eV": 0.0, "magnetic_order": "ferromagnetic", "kind_of_order_is_decided_in_this_method": false}, "notes_on_the_results": {"notes": ["By itself the majority spin has a gap of 5.78 eV, and the minority spin one of 0.19.", "The band edges were sought over the whole zone, but the least direct gap wasn't.", "HSE06's state is the lowest that the DFT code found in a search among other orbitals, spin states and valences, in the ground state's cell and magnetic order.", "It lies 2.9 meV per atom below the state that HSE06 reaches without a search, which has no gap.", "Atoms of O whose moments are alike in size in r²SCAN, at about 0.16 μB, have from 0.06 to 0.38 μB in it.", "Its electrons have less symmetry than the structure, which wasn't relaxed in that state.", "A distortion would probably widen the gap.", "The search can miss a lower state, and doesn't try orders of the charges or orbitals that need a larger cell.", "The gap is from a k-mesh of 100 points, and changes by under 1% on one of 294.", "The remaining notes are on the crystal's structure and ground state.", "The magnetic order is undecided, since the lowest states are too close to rank with confidence.", "The ground state's Fermi level lies about 0.1 eV below a gap of about 4.9 eV, with 1 hole between them for every 12 atoms. The crystal's carriers and moments are those of holes in its anions' p bands. A functional without exact exchange spreads such holes too far, and so can a hybrid on the same symmetric structure. A real crystal would probably trap them, on single anions or in bonds between two, and not be a magnetic metal."]}, "run_times": {"this_property": ["HSE06 single point (12 atoms, 100 k-points, spin-polarised): 1.7 min on 16 vCPUs (Intel Xeon).", "HSE06 search for a lower state of the electrons (12 atoms, 100 k-points, spin-polarised): 22 min on 16 vCPUs (Intel Xeon).", "HSE06 single point with a search for the band edges (12 atoms, 100 k-points, spin-polarised): 86 s on 16 vCPUs (Intel Xeon).", "HSE06 single point with a search for the band edges, on a denser k-mesh (12 atoms, 294 k-points, spin-polarised): 5.7 min on 16 vCPUs (Intel Xeon).", "Together these used 8.3 vCPU-hours."]}}